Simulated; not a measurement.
{"series": "On GaF₃(01-12) at its sixfold site, one Ga atom takes one C₂H₅ after another", "what_changes": "their number", "about": "These values are gathered from the members' own records, and the series may have further members that aren't given here. A pair of members is compared in the methods that have both. The methods disagree on it if two put it in opposite orders, each by more than any stated margin, and it's otherwise too close to tell if one is within that margin. Signs are counted likewise. A percentage is null where the mean size is within the margin. Agreement between methods doesn't show that they're right.", "quantities": [{"quantity": "the energy to take up the last ligand from its acid, in eV", "methods_and_checks": ["A model of a step in thermal atomic layer etching. Materials and reagents are varied systematically, so this pair needn't be a known or workable etch. Each value is the energy of its equation's right side less the left, so a large positive one is a very unfavourable step. What isn't in square brackets is a gas. Each gas is the one written molecule, though some would condense or form dimers, as those of Al and Ga do strongly. Plane-wave PAW DFT, with no zero-point terms. Learned potentials proposed the structures, r²SCAN+rVV10 converged them, and any other method is a single point on those. RPBE has no dispersion term, so can put a state that dispersion binds, as it does a large adsorbed molecule, far too high. This sort missed our check against the temperatures at which chlorosilanes and TiCl₄ begin to etch fluoride powders, which tests only an order. Over 17 cases, the energy of an atom's whole removal from one flat face in r²SCAN+rVV10 put 28 of 38 like pairs (74%) in the measured order, where the mark was 75% and chance gives 50%. Those cases rest on seven slabs, and no other ligand or sort of surface was tested. With two or more ligands on the atom, one search alone can miss a far lower form. "], "members": [{"member": "1", "note": "[surface] + C₂H₆ → [Ga with 1 C₂H₅] + HF. By a learned potential, the surface with 1 C₂H₅ on its Ga atom and 1 F fewer is metastable by about 0.5 eV.", "r²SCAN+rVV10": 0.77, "HSE06-D3(BJ)": 0.7, "rev-vdW-DF2": 0.59, "RPBE": 0.98, "ωB97M-V": 0.7}, {"member": "2", "note": "[Ga with 1 C₂H₅] + C₂H₆ → [Ga with 2 C₂H₅] + HF. With 2 C₂H₅, a ligand is mainly bonded to a neighbouring Ga atom. By a learned potential, the surface with 2 C₂H₅ on its Ga atom and 2 F fewer is metastable by about 1.3 eV.", "r²SCAN+rVV10": 2.1, "HSE06-D3(BJ)": 1.79, "rev-vdW-DF2": 1.72, "ωB97M-V": 1.98}, {"member": "3", "note": "No reliable value was found."}]}, {"quantity": "the energy for the atom to leave with its ligands, in eV", "methods_and_checks": ["A model of a step in thermal atomic layer etching. Materials and reagents are varied systematically, so this pair needn't be a known or workable etch. Each value is the energy of its equation's right side less the left, so a large positive one is a very unfavourable step. What isn't in square brackets is a gas. Each gas is the one written molecule, though some would condense or form dimers, as those of Al and Ga do strongly. Plane-wave PAW DFT, with no zero-point terms. Learned potentials proposed the structures, r²SCAN+rVV10 converged them, and any other method is a single point on those. RPBE has no dispersion term, so can put a state that dispersion binds, as it does a large adsorbed molecule, far too high. This sort missed our check against the temperatures at which chlorosilanes and TiCl₄ begin to etch fluoride powders, which tests only an order. Over 17 cases, the energy of an atom's whole removal from one flat face in r²SCAN+rVV10 put 28 of 38 like pairs (74%) in the measured order, where the mark was 75% and chance gives 50%. Those cases rest on seven slabs, and no other ligand or sort of surface was tested. With two or more ligands on the atom, one search alone can miss a far lower form. "], "members": [{"member": "1", "note": "[Ga with 1 C₂H₅] → [vacancy] + GaF₂(C₂H₅). By a learned potential, the surface with 1 C₂H₅ on its Ga atom and 1 F fewer is metastable by about 0.5 eV. In r²SCAN+rVV10 the vacancy can heal by 1.0 eV.", "r²SCAN+rVV10": 4.48, "HSE06-D3(BJ)": 3.91, "rev-vdW-DF2": 3.52, "RPBE": 1.63, "ωB97M-V": 4.22}, {"member": "2", "note": "[Ga with 2 C₂H₅] → [vacancy] + GaF(C₂H₅)₂. With 2 C₂H₅, a ligand is mainly bonded to a neighbouring Ga atom. By a learned potential, the surface with 2 C₂H₅ on its Ga atom and 2 F fewer is metastable by about 1.3 eV. In r²SCAN+rVV10 the vacancy can heal by 1.0 eV.", "r²SCAN+rVV10": 3.55, "HSE06-D3(BJ)": 3.17, "rev-vdW-DF2": 2.9, "ωB97M-V": 3.33}, {"member": "3", "note": "No reliable value was found."}]}, {"quantity": "the energy of the whole removal from this site, in eV", "methods_and_checks": ["A model of a step in thermal atomic layer etching. Materials and reagents are varied systematically, so this pair needn't be a known or workable etch. Each value is the energy of its equation's right side less the left, so a large positive one is a very unfavourable step. What isn't in square brackets is a gas. Each gas is the one written molecule, though some would condense or form dimers, as those of Al and Ga do strongly. Plane-wave PAW DFT, with no zero-point terms. Learned potentials proposed the structures, r²SCAN+rVV10 converged them, and any other method is a single point on those. RPBE has no dispersion term, so can put a state that dispersion binds, as it does a large adsorbed molecule, far too high. This sort missed our check against the temperatures at which chlorosilanes and TiCl₄ begin to etch fluoride powders, which tests only an order. Over 17 cases, the energy of an atom's whole removal from one flat face in r²SCAN+rVV10 put 28 of 38 like pairs (74%) in the measured order, where the mark was 75% and chance gives 50%. Those cases rest on seven slabs, and no other ligand or sort of surface was tested. With two or more ligands on the atom, one search alone can miss a far lower form. "], "members": [{"member": "1", "note": "[surface] + C₂H₆ → [vacancy] + GaF₂(C₂H₅) + HF. In r²SCAN+rVV10 the vacancy can heal by 1.0 eV.", "r²SCAN+rVV10": 5.26, "HSE06-D3(BJ)": 4.61, "rev-vdW-DF2": 4.12, "RPBE": 2.61, "ωB97M-V": 4.92}, {"member": "2", "note": "[surface] + 2 C₂H₆ → [vacancy] + GaF(C₂H₅)₂ + 2 HF. In r²SCAN+rVV10 the vacancy can heal by 1.0 eV.", "r²SCAN+rVV10": 6.42, "HSE06-D3(BJ)": 5.66, "rev-vdW-DF2": 5.21, "RPBE": 3.75, "ωB97M-V": 6.01}, {"member": "3", "note": "[surface] + 3 C₂H₆ → [vacancy] + Ga(C₂H₅)₃ + 3 HF. In r²SCAN+rVV10 the vacancy can heal by 1.0 eV.", "r²SCAN+rVV10": 7.87, "HSE06-D3(BJ)": 7.0, "rev-vdW-DF2": 6.61, "RPBE": 5.22, "ωB97M-V": 7.39}], "agreement": {"margin": 0.03, "all methods but RPBE": {"on_each_member's_sign": {"agree": 3, "disagree": 0}, "on_each_pair's_order": {"agree": 3, "disagree": 0}}, "all methods": {"on_each_member's_sign": {"agree": 3, "disagree": 0}, "on_each_pair's_order": {"agree": 3, "disagree": 0}}, "HSE06-D3(BJ) against r²SCAN+rVV10": {"on_each_member's_sign": {"agree": 3, "disagree": 0}, "on_each_pair's_order": {"agree": 3, "disagree": 0}, "mean_difference": -0.76, "mean_absolute_difference_as_percent_of_the_mean_size": 11.7, "mean_absolute_difference_in_changes_between_members_as_percent_of_their_mean_size": 8.4}, "rev-vdW-DF2 against r²SCAN+rVV10": {"on_each_member's_sign": {"agree": 3, "disagree": 0}, "on_each_pair's_order": {"agree": 3, "disagree": 0}, "mean_difference": -1.2, "mean_absolute_difference_as_percent_of_the_mean_size": 18.5, "mean_absolute_difference_in_changes_between_members_as_percent_of_their_mean_size": 4.6}, "ωB97M-V against r²SCAN+rVV10": {"on_each_member's_sign": {"agree": 3, "disagree": 0}, "on_each_pair's_order": {"agree": 3, "disagree": 0}, "mean_difference": -0.41, "mean_absolute_difference_as_percent_of_the_mean_size": 6.3, "mean_absolute_difference_in_changes_between_members_as_percent_of_their_mean_size": 5.4}, "RPBE against r²SCAN+rVV10": {"on_each_member's_sign": {"agree": 3, "disagree": 0}, "on_each_pair's_order": {"agree": 3, "disagree": 0}, "mean_difference": -2.66, "mean_absolute_difference_as_percent_of_the_mean_size": 40.8, "mean_absolute_difference_in_changes_between_members_as_percent_of_their_mean_size": 0.8}}}, {"quantity": "the energy of the whole removal from the bulk crystal, in eV", "methods_and_checks": ["A model of a step in thermal atomic layer etching. Materials and reagents are varied systematically, so this pair needn't be a known or workable etch. Each value is the energy of its equation's right side less the left, so a large positive one is a very unfavourable step. What isn't in square brackets is a gas. Each gas is the one written molecule, though some would condense or form dimers, as those of Al and Ga do strongly. Plane-wave PAW DFT, with no zero-point terms. Learned potentials proposed the structures, r²SCAN+rVV10 converged them, and any other method is a single point on those. RPBE has no dispersion term, so can put a state that dispersion binds, as it does a large adsorbed molecule, far too high. This sort missed our check against the temperatures at which chlorosilanes and TiCl₄ begin to etch fluoride powders, which tests only an order. Over 17 cases, the energy of an atom's whole removal from one flat face in r²SCAN+rVV10 put 28 of 38 like pairs (74%) in the measured order, where the mark was 75% and chance gives 50%. Those cases rest on seven slabs, and no other ligand or sort of surface was tested. With two or more ligands on the atom, one search alone can miss a far lower form. "], "members": [{"member": "1", "note": "[Ga's share of the crystal] + C₂H₆ → GaF₂(C₂H₅) + HF.", "r²SCAN+rVV10": 3.52, "HSE06-D3(BJ)": 3.03, "rev-vdW-DF2": 2.71, "RPBE": 1.69, "ωB97M-V": 3.29}, {"member": "2", "note": "[Ga's share of the crystal] + 2 C₂H₆ → GaF(C₂H₅)₂ + 2 HF.", "r²SCAN+rVV10": 4.68, "HSE06-D3(BJ)": 4.08, "rev-vdW-DF2": 3.8, "RPBE": 2.83, "ωB97M-V": 4.38}, {"member": "3", "note": "[Ga's share of the crystal] + 3 C₂H₆ → Ga(C₂H₅)₃ + 3 HF.", "r²SCAN+rVV10": 6.13, "HSE06-D3(BJ)": 5.42, "rev-vdW-DF2": 5.2, "RPBE": 4.3, "ωB97M-V": 5.75}], "agreement": {"margin": 0.03, "all methods but RPBE": {"on_each_member's_sign": {"agree": 3, "disagree": 0}, "on_each_pair's_order": {"agree": 3, "disagree": 0}}, "all methods": {"on_each_member's_sign": {"agree": 3, "disagree": 0}, "on_each_pair's_order": {"agree": 3, "disagree": 0}}, "HSE06-D3(BJ) against r²SCAN+rVV10": {"on_each_member's_sign": {"agree": 3, "disagree": 0}, "on_each_pair's_order": {"agree": 3, "disagree": 0}, "mean_difference": -0.6, "mean_absolute_difference_as_percent_of_the_mean_size": 12.6, "mean_absolute_difference_in_changes_between_members_as_percent_of_their_mean_size": 8.4}, "rev-vdW-DF2 against r²SCAN+rVV10": {"on_each_member's_sign": {"agree": 3, "disagree": 0}, "on_each_pair's_order": {"agree": 3, "disagree": 0}, "mean_difference": -0.873, "mean_absolute_difference_as_percent_of_the_mean_size": 18.3, "mean_absolute_difference_in_changes_between_members_as_percent_of_their_mean_size": 4.6}, "ωB97M-V against r²SCAN+rVV10": {"on_each_member's_sign": {"agree": 3, "disagree": 0}, "on_each_pair's_order": {"agree": 3, "disagree": 0}, "mean_difference": -0.303, "mean_absolute_difference_as_percent_of_the_mean_size": 6.4, "mean_absolute_difference_in_changes_between_members_as_percent_of_their_mean_size": 5.7}, "RPBE against r²SCAN+rVV10": {"on_each_member's_sign": {"agree": 3, "disagree": 0}, "on_each_pair's_order": {"agree": 3, "disagree": 0}, "mean_difference": -1.84, "mean_absolute_difference_as_percent_of_the_mean_size": 38.5, "mean_absolute_difference_in_changes_between_members_as_percent_of_their_mean_size": 0.8}}}, {"quantity": "the energy to take up the last ligand from another reagent, in eV", "methods_and_checks": ["A model of a step in thermal atomic layer etching. Materials and reagents are varied systematically, so this pair needn't be a known or workable etch. Each value is the energy of its equation's right side less the left, so a large positive one is a very unfavourable step. What isn't in square brackets is a gas. Each gas is the one written molecule, though some would condense or form dimers, as those of Al and Ga do strongly. Plane-wave PAW DFT, with no zero-point terms. Learned potentials proposed the structures, r²SCAN+rVV10 converged them, and any other method is a single point on those. RPBE has no dispersion term, so can put a state that dispersion binds, as it does a large adsorbed molecule, far too high. This sort missed our check against the temperatures at which chlorosilanes and TiCl₄ begin to etch fluoride powders, which tests only an order. Over 17 cases, the energy of an atom's whole removal from one flat face in r²SCAN+rVV10 put 28 of 38 like pairs (74%) in the measured order, where the mark was 75% and chance gives 50%. Those cases rest on seven slabs, and no other ligand or sort of surface was tested. With two or more ligands on the atom, one search alone can miss a far lower form. "], "members": [{"member": "1", "note": "[surface] + Zn(C₂H₅)₂ → [Ga with 1 C₂H₅] + ZnF(C₂H₅). By a learned potential, the surface with 1 C₂H₅ on its Ga atom and 1 F fewer is metastable by about 0.5 eV.", "r²SCAN+rVV10": -0.54, "HSE06-D3(BJ)": -0.52, "rev-vdW-DF2": -0.67, "RPBE": -0.3, "ωB97M-V": -0.56}, {"member": "2", "note": "[Ga with 1 C₂H₅] + Zn(C₂H₅)₂ → [Ga with 2 C₂H₅] + ZnF(C₂H₅). With 2 C₂H₅, a ligand is mainly bonded to a neighbouring Ga atom. By a learned potential, the surface with 2 C₂H₅ on its Ga atom and 2 F fewer is metastable by about 1.3 eV.", "r²SCAN+rVV10": 0.78, "HSE06-D3(BJ)": 0.57, "rev-vdW-DF2": 0.45, "ωB97M-V": 0.72}, {"member": "3", "note": "No reliable value was found."}]}, {"quantity": "the energy of the whole removal from this site by that reagent, in eV", "methods_and_checks": ["A model of a step in thermal atomic layer etching. Materials and reagents are varied systematically, so this pair needn't be a known or workable etch. Each value is the energy of its equation's right side less the left, so a large positive one is a very unfavourable step. What isn't in square brackets is a gas. Each gas is the one written molecule, though some would condense or form dimers, as those of Al and Ga do strongly. Plane-wave PAW DFT, with no zero-point terms. Learned potentials proposed the structures, r²SCAN+rVV10 converged them, and any other method is a single point on those. RPBE has no dispersion term, so can put a state that dispersion binds, as it does a large adsorbed molecule, far too high. This sort missed our check against the temperatures at which chlorosilanes and TiCl₄ begin to etch fluoride powders, which tests only an order. Over 17 cases, the energy of an atom's whole removal from one flat face in r²SCAN+rVV10 put 28 of 38 like pairs (74%) in the measured order, where the mark was 75% and chance gives 50%. Those cases rest on seven slabs, and no other ligand or sort of surface was tested. With two or more ligands on the atom, one search alone can miss a far lower form. "], "members": [{"member": "1", "note": "[surface] + Zn(C₂H₅)₂ → [vacancy] + GaF₂(C₂H₅) + ZnF(C₂H₅). In r²SCAN+rVV10 the vacancy can heal by 1.0 eV.", "r²SCAN+rVV10": 3.94, "HSE06-D3(BJ)": 3.39, "rev-vdW-DF2": 2.85, "RPBE": 1.33, "ωB97M-V": 3.66}, {"member": "2", "note": "[surface] + 2 Zn(C₂H₅)₂ → [vacancy] + GaF(C₂H₅)₂ + 2 ZnF(C₂H₅). In r²SCAN+rVV10 the vacancy can heal by 1.0 eV.", "r²SCAN+rVV10": 3.78, "HSE06-D3(BJ)": 3.23, "rev-vdW-DF2": 2.67, "RPBE": 1.19, "ωB97M-V": 3.49}, {"member": "3", "note": "[surface] + 3 Zn(C₂H₅)₂ → [vacancy] + Ga(C₂H₅)₃ + 3 ZnF(C₂H₅). In r²SCAN+rVV10 the vacancy can heal by 1.0 eV.", "r²SCAN+rVV10": 3.91, "HSE06-D3(BJ)": 3.35, "rev-vdW-DF2": 2.81, "RPBE": 1.37, "ωB97M-V": 3.6}], "agreement": {"margin": 0.03, "all methods but RPBE": {"on_each_member's_sign": {"agree": 3, "disagree": 0}, "on_each_pair's_order": {"agree": 2, "disagree": 0, "too_close_to_tell": 1}}, "all methods": {"on_each_member's_sign": {"agree": 3, "disagree": 0}, "on_each_pair's_order": {"agree": 2, "disagree": 1}}, "HSE06-D3(BJ) against r²SCAN+rVV10": {"on_each_member's_sign": {"agree": 3, "disagree": 0}, "on_each_pair's_order": {"agree": 2, "disagree": 0, "too_close_to_tell": 1}, "mean_difference": -0.553, "mean_absolute_difference_as_percent_of_the_mean_size": 14.3, "mean_absolute_difference_in_changes_between_members_as_percent_of_their_mean_size": 6.3}, "rev-vdW-DF2 against r²SCAN+rVV10": {"on_each_member's_sign": {"agree": 3, "disagree": 0}, "on_each_pair's_order": {"agree": 2, "disagree": 0, "too_close_to_tell": 1}, "mean_difference": -1.1, "mean_absolute_difference_as_percent_of_the_mean_size": 28.4, "mean_absolute_difference_in_changes_between_members_as_percent_of_their_mean_size": 12.5}, "ωB97M-V against r²SCAN+rVV10": {"on_each_member's_sign": {"agree": 3, "disagree": 0}, "on_each_pair's_order": {"agree": 2, "disagree": 0, "too_close_to_tell": 1}, "mean_difference": -0.293, "mean_absolute_difference_as_percent_of_the_mean_size": 7.6, "mean_absolute_difference_in_changes_between_members_as_percent_of_their_mean_size": 18.8}, "RPBE against r²SCAN+rVV10": {"on_each_member's_sign": {"agree": 3, "disagree": 0}, "on_each_pair's_order": {"agree": 2, "disagree": 0, "too_close_to_tell": 1}, "mean_difference": -2.58, "mean_absolute_difference_as_percent_of_the_mean_size": 66.6, "mean_absolute_difference_in_changes_between_members_as_percent_of_their_mean_size": 43.7}}}]}